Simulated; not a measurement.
{"formula": "Cu2ZnGeSe4", "space_group": "I-42m", "property": "Seebeck coefficient against doping and temperature", "of": {"carriers": "holes"}, "method": {"name": "Boltzmann equation at a constant relaxation time, on HSE06's bands with spin–orbit coupling, as our own script fitted them to its levels and r²SCAN's", "program": "The DFT code and BoltzTraP2 26.3.1", "known_error": "In our tests on five undoped semimetals at 300 K, it had the wrong sign in two, and missed the measured coefficients by 8 to 79 μV/K, while it gave another, Fe₂VAl, a false gap of about 1 eV. In our tests on 16 doped crystals with gaps under 1 eV in r²SCAN, it missed 66 measured coefficients by 20 μV/K in the median, and nine in ten by under 70."}, "notes": ["BoltzTraP2 interpolated the bands from 180 k-points that symmetry leaves distinct, and misses further points near the edges by about 1 meV.", "Each mass is that of one parabolic band with as many holes and the same conductivity or Seebeck coefficient. Those are of the holes alone, and count the undoped crystal's own among them.", "The values without an axis are for grains of all orientations side by side.", "While one sign of carrier conducts, the coefficient depends on how the relaxation time changes with energy, and not on its length. The second set of values has scattering in proportion to the density of states, which in doped crystals missed measurements by more, nearly always falling short, and sometimes had the wrong sign.", "Doping only moves the Fermi level in the static crystal's bands, which is crude at 10²¹ per cm³. Phonon drag and polarons are left out, and whether the crystal can be so doped or so heated isn't calculated.", "The remaining notes are on the crystal's structure and ground state.", "r²SCAN puts Cu's and Ag's filled d levels too high, so such a compound's gap is typically 0.6 to 1.1 eV too narrow, and can close."], "caution": "Some of these results are doubtful; see the notes after them.", "values": {"net_doping_per_cm3": [1e+18, 1e+19, 1e+20, 1e+21], "seebeck_coefficient_microvolt_per_K": {"300 K": [456, 270, 127, 47], "600 K": [594, 400, 222, 94], "900 K": [404, 474, 288, 135]}, "seebeck_coefficient_with_scattering_by_density_of_states_microvolt_per_K": {"300 K": [330, 160, 59, 16], "600 K": [464, 284, 127, 36], "900 K": [-344, 306, 184, 59]}, "seebeck_coefficient_by_axis_microvolt_per_K": {"a": {"300 K": [450, 267, 126, 47], "600 K": [591, 397, 219, 94], "900 K": [404, 472, 287, 137]}, "c": {"300 K": [470, 279, 129, 48], "600 K": [602, 407, 227, 93], "900 K": [406, 477, 290, 130]}}, "conductivity_over_relaxation_time_1e18_per_ohm_m_s": {"300 K": [0.05, 0.48, 4.3, 39], "600 K": [0.044, 0.43, 4.2, 38], "900 K": [0.054, 0.41, 4.0, 36]}, "conductivity_over_relaxation_time_by_axis_1e18_per_ohm_m_s": {"a": {"300 K": [0.054, 0.51, 4.5, 39], "600 K": [0.046, 0.45, 4.3, 38], "900 K": [0.056, 0.42, 4.1, 37]}, "c": {"300 K": [0.042, 0.42, 3.9, 39], "600 K": [0.04, 0.4, 3.9, 37], "900 K": [0.051, 0.38, 3.8, 35]}}, "undoped_seebeck_coefficient_microvolt_per_K": {"600 K": -410, "900 K": -255}, "undoped_seebeck_coefficient_with_scattering_by_density_of_states_microvolt_per_K": {"600 K": -616, "900 K": -405}, "undoped_seebeck_coefficient_by_axis_microvolt_per_K": {"a": {"600 K": -402, "900 K": -258}, "c": {"600 K": -427, "900 K": -248}}, "undoped_conductivity_over_relaxation_time_1e18_per_ohm_m_s": {"600 K": 0.0024, "900 K": 0.052}, "undoped_conductivity_over_relaxation_time_by_axis_1e18_per_ohm_m_s": {"a": {"600 K": 0.0024, "900 K": 0.053}, "c": {"600 K": 0.0023, "900 K": 0.049}}, "undoped_carriers_of_each_sign_per_cm3": {"600 K": 1e+16, "900 K": 2.8e+17}, "fermi_level_below_the_valence_band_top_eV": {"300 K": [-0.06, 0.01, 0.1, 0.31], "600 K": [-0.2, -0.08, 0.06, 0.29], "900 K": [-0.36, -0.19, 0.0, 0.26]}, "conductivity_mass_in_electron_masses": {"300 K": [0.57, 0.59, 0.65, 0.72], "600 K": [0.65, 0.65, 0.67, 0.74], "900 K": [0.69, 0.7, 0.71, 0.77]}, "seebeck_mass_in_electron_masses": {"300 K": [0.75, 0.8, 1.0, 1.6], "600 K": [1.1, 1.1, 1.2, 1.7], "900 K": [1.4, 1.4, 1.4, 1.8]}, "highest_power_factor_over_relaxation_time_1e10_W_per_m_K2_s": {"300 K": 9.4, "600 K": 34, "900 K": 67}, "doping_at_that_power_factor_per_cm3": {"300 K": 5e+20, "600 K": 1e+21, "900 K": 1e+21}, "seebeck_coefficient_at_that_power_factor_microvolt_per_K": {"300 K": 70, "600 K": 94, "900 K": 135}, "with_a_coefficient_of_at_least_100_microvolt_per_K": {"highest_power_factor_over_relaxation_time_1e10_W_per_m_K2_s": {"300 K": 8.2, "600 K": 33}, "doping_at_that_power_factor_per_cm3": {"300 K": 2e+20, "600 K": 9e+20}, "seebeck_coefficient_at_that_power_factor_microvolt_per_K": {"300 K": 101, "600 K": 100}}, "gap_of_these_bands_eV": 0.73}, "structure": {"cell": {"a": 5.578, "c": 11.192}, "sites": [["Cu", "4d", 0, 0.5, 0.25], ["Zn", "2a", 0, 0, 0], ["Ge", "2b", 0, 0, 0.5], ["Se", "8i", 0.245, 0.245, 0.3709]], "relaxed_in": "r²SCAN", "starting_structure": "a calculated one from the Materials Project"}, "ground_state": {"method": "r²SCAN", "program": "dft", "energy_above_hull_meV_per_atom": 8, "magnetic_order": "none"}, "notes_on_the_results": {"notes": ["The bands are r²SCAN's, corrected by a fit to HSE06's own levels at 48 k-points. Near the edges the fit misses a point that is left out of it by about 8 meV, on average.", "The bands have a gap of 0.73 eV, against a gap of 0.05 eV in r²SCAN with spin–orbit coupling. HSE06 was made self-consistent on a thin k-mesh, which can widen a narrow gap by about 0.05 eV.", "Within 0.3 eV of their top, the valence bands have maxima at Γ (one valley). Near the valence band's top the fit misses one of HSE06's own levels by 25 meV, so a valley there may be only the fit's, and the holes' masses and coefficients may be well off.", "The undoped crystal's own electrons and holes change the coefficient by 10 μV/K or more up to 10¹⁸ per cm³ at 900 K, and the second set's often at heavier doping and lower temperature too. Those values hang on the gap, and on giving electrons and holes the same relaxation time.", "The undoped values hang on the gap, and the coefficient above all on the assumption that electrons and holes have the same relaxation time. At 600 K they hold only for a perfect crystal, since a real one's defects can outnumber so few carriers. At 300 K the gap is too wide for the sums to give them.", "The highest power factor is sought among the dopings of 10¹⁷ to 10²¹ per cm³ that give the coefficient the carriers' own sign, and leave the Fermi level within 0.5 eV of the gap. At 600 and 900 K it is still rising at one of those limits. At 300 and 600 K its coefficient is under 100 μV/K in size, so the carriers' own conduction of heat would leave a poor thermoelectric."]}, "run_times": {"this_property": ["r²SCAN+SOC single point with band energies, 6 runs (8 atoms, 288 k-points): from 32 s (bands at 9 k-points) to 94 s (bands at 99 k-points) on 16 vCPUs (AMD EPYC), summing to 6.1 min.", "Gaussian-process model of a hybrid's correction to the bands, 4 runs: 1 to 2 s each on 4 vCPUs (AMD EPYC), summing to 7 s.", "HSE06+SOC single point with band energies, 3 runs (8 atoms, 3×3×3 k-mesh, light settings): from 6.8 min (bands at 12 k-points) to 11 min (bands at 18 k-points) on 16 vCPUs, summing to 29 min.", "BoltzTraP2, band interpolation and Boltzmann transport (8 atoms, 8 bands, 180 irreducible k-points): 12 s on 4 vCPUs (AMD EPYC).", "BoltzTraP2, band interpolation and search for valleys (8 atoms, 8 bands, 180 irreducible k-points): 13 s on 4 vCPUs (AMD EPYC).", "Together these used 9.3 vCPU-hours."]}}